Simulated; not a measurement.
{"formula": "NiRhZnGa", "space_group": "Pmmm", "property": "Bader charges", "method": {"name": "r²SCAN, with Bader's analysis of the density", "program": "our DFT code", "known_error": "In our tests on over 100 crystals, our DFT code's and VASP's mean charges of an element differed by 0.01 e in the median, and by about 0.3 e at most, in perchlorates, where our DFT code's match a calculation with all the electrons."}, "notes": ["A Bader charge is not an oxidation state: in a salt it's usually smaller, and in an alloy it also counts how the atoms share the space.", "Our own script averages the atoms' charges, and gives any maximum of the density on a bond between two like atoms of a non-metal or metalloid to those atoms.", "Electrons between the atoms, as in an electride, count as an atom's unless the density has a maximum there."], "values": {"mean_charges_e": {"Ni": -0.2, "Rh": -0.68, "Zn": 0.39, "Ga": 0.48}, "mean_basin_volumes_Å3": {"Ni": 12.2, "Rh": 16.2, "Zn": 10.7, "Ga": 11.5}}, "structure": {"cell": {"a": 3.175, "b": 3.978, "c": 4.012}, "sites": [["Ni", "1a", 0, 0, 0], ["Rh", "1g", 0, 0.5, 0.5], ["Zn", "1f", 0.5, 0.5, 0], ["Ga", "1d", 0.5, 0, 0.5]], "relaxed_in": "r²SCAN", "starting_structure": "a calculated one from the Alexandria database"}, "ground_state": {"method": "r²SCAN", "program": "our DFT code", "energy_above_hull_meV_per_atom": 30, "magnetic_order": "none"}, "run_times": {"this_property": ["Our DFT code, r²SCAN single point with Bader charges (4 atoms, 3,960 k-points): 36 s on 4 vCPUs (AMD EPYC)."]}}